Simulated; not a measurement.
{"formula": "LaBiOS2", "space_group": "P4/nmm", "property": "phonon spectrum", "method": {"name": "harmonic phonons by finite displacements in r²SCAN+rVV10", "program": "Our DFT code for the forces and phonopy 4.13 for the interpolation, with our own scripts for the force constants and sums", "known_error": "In our tests of r²SCAN, 11 of 136 crystals with a measured structure had an imaginary mode, and in 7 crystals whose lowest mode was at 20i to 73i cm⁻¹, VASP's lay within 9 cm⁻¹ of it."}, "notes": ["The force constants are from frozen waves at 8 distinct wavevectors, on a superlattice that is at least 11 Å across.", "The LO–TO splitting is from Born charges and ε∞ found by perturbation theory in our DFT code with r²SCAN.", "The optical frequencies at Γ are without the shift of the longitudinal modes.", "The zone's boundary is listed only where a wave doubles the cell.", "The dispersion's lines are in the reciprocal axes of the conventional cell, and run from Γ up to the wave that doubles the primitive cell. A point with * is interpolated, which is least sure for the lowest branches, and can make a real mode imaginary. At ζ = 0 the longitudinal modes have their shift for that direction.", "A negative frequency is an imaginary one.", "The vibrations are calculated without spin–orbit coupling, which can shift them with such heavy atoms.", "The remaining notes are on the crystal's structure and ground state.", "The ground state's two gaps alone don't show whether spin–orbit coupling has inverted the bands.", "Without spin–orbit coupling, the gap in r²SCAN+rVV10 of a compound of Pb, Bi or Po can be far wider than the real one, as it is in PbTe and Bi₂Te₃.", "With spin–orbit coupling a gap in r²SCAN+rVV10 is usually too narrow, unless the bands are inverted, so it needn't be nearer the real one than the gap without."], "caution": "Some of these results are doubtful; see the notes after them.", "structure": {"origin_choice": 2, "cell": {"a": 4.031, "c": 13.976}, "sites": [["La", "2c", 0.25, 0.25, 0.0895], ["Bi", "2c", 0.25, 0.25, 0.6303], ["O", "2a", 0.75, 0.25, 0], ["S", "2c", 0.25, 0.25, 0.3902], ["S", "2c", 0.25, 0.25, 0.8084]], "relaxed_in": "r²SCAN+rVV10", "starting_structure": "a calculated one from the Materials Project"}, "values": {"has_imaginary_modes": true, "most_imaginary_frequency_cm-1": -74, "most_imaginary_at": "Z", "highest_frequency_cm-1": 549, "optical_frequencies_at_gamma_cm-1": [-74, -74, -68, -68, 35, 35, 40, 40, 70, 70, 109, 109, 129, 137, 159, 159, 164, 164, 194, 306, 306, 313, 314, 366, 445, 445, 505], "highest_longitudinal_frequency_at_gamma_cm-1": 549, "frequencies_at_zone_boundary_cm-1": {"Z": [-74, -74, -68, -68, 19, 19, 25, 25, 37, 43, 43, 48, 86, 108, 108, 132, 157, 159, 159, 163, 163, 195, 306, 306, 314, 365, 368, 445, 445, 548], "A": [24, 24, 26, 26, 62, 62, 93, 93, 102, 102, 117, 117, 124, 124, 128, 128, 178, 178, 185, 185, 214, 214, 277, 277, 304, 304, 325, 325, 538, 538], "M": [24, 24, 25, 25, 62, 62, 93, 93, 102, 102, 113, 113, 124, 124, 131, 131, 178, 178, 185, 185, 214, 214, 277, 277, 303, 303, 325, 325, 539, 539], "X": [55, 55, 67, 67, 94, 94, 108, 108, 112, 112, 119, 119, 151, 151, 192, 192, 194, 194, 221, 221, 248, 248, 314, 314, 355, 355, 381, 381, 474, 474], "R": [55, 55, 69, 69, 85, 85, 108, 108, 117, 117, 120, 120, 151, 151, 190, 190, 194, 194, 221, 221, 248, 248, 314, 314, 355, 355, 381, 381, 474, 474]}, "dispersion_cm-1": {"(ζ, 0, 0)": {"ζ = 0": [-74, -68, -68, 0, 0, 0, 35, 35, 39, 40, 70, 70, 109, 109, 129, 137, 145, 159, 164, 164, 194, 196, 306, 313, 314, 358, 366, 445, 445, 505], "ζ = 1/4*": [-9, 26, 39, 61, 64, 74, 87, 89, 101, 108, 113, 115, 134, 155, 155, 160, 160, 178, 178, 187, 200, 239, 307, 315, 332, 334, 408, 426, 430, 482], "ζ = 1/2": [55, 55, 67, 67, 94, 94, 108, 108, 112, 112, 119, 119, 151, 151, 192, 192, 194, 194, 221, 221, 248, 248, 314, 314, 355, 355, 381, 381, 474, 474]}, "(ζ, ζ, 0)": {"ζ = 0": [-74, -68, -68, 0, 0, 0, 35, 35, 39, 40, 70, 70, 109, 109, 129, 137, 145, 159, 164, 164, 194, 196, 306, 313, 314, 358, 366, 445, 445, 505], "ζ = 1/4": [32, 36, 57, 67, 69, 79, 86, 88, 93, 94, 112, 115, 121, 143, 153, 173, 179, 179, 185, 192, 231, 234, 290, 309, 311, 328, 378, 390, 493, 508], "ζ = 1/2": [24, 24, 25, 25, 62, 62, 93, 93, 102, 102, 113, 113, 124, 124, 131, 131, 178, 178, 185, 185, 214, 214, 277, 277, 303, 303, 325, 325, 539, 539]}, "(0, 0, ζ)": {"ζ = 0": [-74, -74, -68, -68, 0, 0, 0, 35, 35, 40, 40, 70, 81, 109, 109, 129, 159, 159, 159, 164, 164, 194, 306, 306, 314, 366, 368, 445, 445, 549], "ζ = 1/4*": [-74, -74, -68, -68, 11, 11, 21, 31, 31, 42, 42, 61, 85, 109, 109, 130, 158, 159, 159, 163, 163, 195, 306, 306, 313, 365, 368, 445, 445, 548], "ζ = 1/2": [-74, -74, -68, -68, 19, 19, 25, 25, 37, 43, 43, 48, 86, 108, 108, 132, 157, 159, 159, 163, 163, 195, 306, 306, 314, 365, 368, 445, 445, 548]}}, "density_of_states": {"bin_width_cm-1": 40, "percent_of_modes": [3, 15, 20, 9, 18, 6, 1, 9, 6, 3, 2, 1, 4, 1], "percent_imaginary": 1.4}, "mean_frequency_cm-1": null, "zero_point_energy_meV_per_atom": null, "vibrational_entropy_J_per_K_mol_atoms": null, "isochoric_heat_capacity_J_per_K_mol_atoms": null}, "ground_state": {"method": "r²SCAN+rVV10", "program": "our DFT code", "energy_above_hull_meV_per_atom": 0, "magnetic_order": "none"}, "notes_on_the_results": {"notes": ["There are imaginary modes at 2 of the 8 wavevectors that were calculated. The lowest calculated mode is 74i cm⁻¹ at Z. It has 84% of its kinetic energy on S and 16% on Bi, and moves the atoms mostly perpendicular to c. S moves furthest. So the crystal would distort at 0 K, unless zero-point motion prevents it. Heat can make such a structure stable, which harmonic phonons can't show.", "The sums over the modes don't count as values, since they need every mode to be real. With every imaginary mode, which is 1.4% of all, taken as a real one of the same size, the sums over the zone give a mean frequency of 192 cm⁻¹, a zero-point energy of 35.6 meV per atom, and at 298 K an entropy of 34.1 and a heat capacity of 22.7 J/(K·mol of atoms). The lowest gap in the spectrum runs from 249 to 277 cm⁻¹.", "The remaining notes are on the crystal's structure and ground state.", "Learned potentials relaxed some other structures of this formula and put them higher, and DFT didn't calculate them, so one may still be lower."]}, "run_times": {"this_property": ["Our DFT code, r²SCAN+rVV10 single point (10 atoms, 128 k-points): 15 s on 4 vCPUs (AMD EPYC).", "Our DFT code, r²SCAN+rVV10 single point, 41 runs: from 10 s (10 atoms, 128 k-points) to 83 s (40 atoms, 32 k-points) on 16 vCPUs (AMD EPYC), summing to 21 min.", "Our DFT code, r²SCAN DFPT permittivity and Born charges with their ground state (10 atoms, 128 k-points, 1,024-point k-mesh for the density and further k-points of its own for the field's response): 32 s on 16 vCPUs (AMD EPYC).", "phonopy, phonon spectrum and thermal properties from given force constants (10 atoms): 4 s on 4 vCPUs (AMD EPYC).", "phonopy, phonon density of states from given force constants (10 atoms): 2 s on 4 vCPUs (AMD EPYC).", "phonopy, phonon dispersion from given force constants (10 atoms): 3 s on 4 vCPUs (AMD EPYC).", "Together these used 5.8 vCPU-hours."]}}